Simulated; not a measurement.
{"material": "amorphous SiO₂/largely crystalline HfO₂ with an oxide layer of 50% Cs and 50% Tl", "family": "dipole layers between amorphous silica and largely crystalline hafnia", "design": {"dopant": "Tl", "codopant": "Cs", "share": 50}, "added_cations_1e14_per_cm2": {"Cs": 3.63, "Tl": 3.63}, "method": "Learned potentials made this structure. NEP89 quenched the two films, and PET-MAD relaxed them, and then, with every mass set to 25 u, melted the middle of the stack at 5000 K, held it at 3200 K for 4.5 ps, cooled it to 1400 K in 9 ps and then to 100 K, and relaxed it. r²SCAN at 500 eV (PAW, Γ point, dipole correction) then relaxed it for up to 12 steps, towards 0.12 eV/Å. Atoms tagged 0 stayed where the potentials put them, and those tagged 2 moved as one body. The undoped stacks' and crystalline oxides' values were calculated beforehand in the DFT code, with the same PAW files. A threshold shift is the vacuum step of a blank, which is the same stack with a layer of HfO₂, less this stack's.", "check_against_measurements": "This method missed its check: for six elements, differences between mean shifts were 0.32 V off, where 0.25 was allowed and predicting no change gives 0.44. That supports a large change's direction, and not its size. The other quantities are unchecked. No measured shift was compared for Cs. No measured shift was compared for Tl.", "limits": "There is no silicon channel, gate metal or fixed charge, and the layer was put at the interface by hand. The potentials have no explicit long-range electrostatics. PET-MAD's energies favour large dipoles more than r²SCAN's do, so it probably exaggerates differences between layers. The slab's free faces can set its gap. The melt's height is fixed by an assumed volume for each oxide, which the added thickness mostly repeats.", "note": "This is one small glass. Its step scatters from glass to glass by 0.6 to 1.2 V, depending on the layer, so only the mean of many is a prediction. A state's shares are as the DFT code divides it among the atoms, and another division would give other shares.", "zero_of_the_shifts": "The blank only adds HfO₂ to HfO₂, which should shift nothing, yet its vacuum step lies 0.26 ± 0.05 V from that of the stack with no layer, for an unknown cause. So the zero of these shifts is unsure by about that much, and those from the blank were mostly more negative than the measured ones.", "threshold_shift_of_all_cells_V": {"mean": -1.722, "standard_error": 0.103, "cells": 122, "mean_from_the_stack_with_no_layer": -1.457}, "r2SCAN": {"vacuum_step_hafnia_less_silica_eV": 0.596, "slab_gap_eV": 2.467, "highest_filled_state_shares": {"O": 0.57, "Si": 0.01, "Hf": 0.05, "Tl": 0.35, "Cs": 0.03}, "lowest_empty_state_shares": {"O": 0.61, "Si": 0.35, "Hf": 0.0, "Tl": 0.04, "Cs": 0.0}, "threshold_shift_V": -2.155, "largest_force_left_eV_per_angstrom": 0.088, "dopants": {"Cs": {"effective_coordination_number": 4.92, "oxygen_bond_angstrom": 3.083, "share_of_its_oxygens_on_Si": 0.47, "share_of_its_oxygens_on_Hf": 0.59}, "Tl": {"effective_coordination_number": 4.09, "oxygen_bond_angstrom": 2.609, "share_of_its_oxygens_on_Si": 0.61, "share_of_its_oxygens_on_Hf": 0.39}}, "Si_O_Si_bridges": 46, "oxygens_on_one_Si": 4, "O_O_bonds": 0}, "structure_from_the_learned_potentials": {"cell_angstrom": [10.5, 10.5, 30.0], "elements": "O O Si O O O O Si Si O O Si O O O Si O O Si Si Si O O Si O O O Si O O Si Si O O O O O Si Si O O O Si Si O O Si O O Si O O O O O O O O O Si O Si Si O O O O Si Si O O Si O Hf O Hf O Hf Hf O O Hf Hf O O O O Hf O O O O O O O Hf O Hf O Hf O Hf O O Hf O O Hf O O O Hf O Hf O O O O O Hf O O O Hf O O O O Hf Hf O Hf Hf Hf O O O Hf O O O O O Hf Tl Tl O Tl Cs Cs Tl Cs O Cs O O", "tags": "011101000101001110010010000011001100010010101110111010100001101011110111112211121121222211222112111112122111222222221111121112121221121222211222111111111111", "positions_angstrom": [[2.293, 9.936, 7.32], [7.845, 0.502, 10.089], [5.125, 7.413, 12.243], [2.977, 5.109, 11.031], [10.026, 10.475, 7.526], [1.256, 6.487, 12.382], [7.614, 9.796, 6.217], [3.198, 8.731, 6.726], [0.568, 2.601, 8.794], [3.659, 0.995, 12.576], [9.346, 1.275, 5.429], [3.303, 9.892, 12.89], [1.461, 1.271, 8.801], [9.196, 4.045, 5.56], [5.63, 2.669, 12.163], [6.565, 6.01, 9.949], [5.379, 6.869, 10.727], [6.15, 9.936, 8.372], [1.002, 10.329, 8.22], [6.895, 3.588, 11.743], [3.392, 6.002, 7.602], [3.493, 7.612, 7.879], [7.232, 4.595, 12.951], [0.441, 7.893, 5.926], [5.853, 1.203, 6.411], [0.282, 7.858, 7.567], [1.754, 5.787, 7.669], [6.083, 5.442, 6.868], [7.969, 6.589, 10.355], [5.23, 0.496, 10.678], [0.398, 6.431, 8.378], [9.341, 2.633, 6.349], [6.501, 4.414, 10.407], [3.686, 2.666, 10.381], [2.081, 8.043, 5.654], [0.166, 2.857, 7.252], [4.703, 9.292, 6.244], [3.043, 4.054, 9.841], [6.062, 10.117, 6.756], [10.09, 9.16, 5.345], [0.256, 5.873, 16.007], [6.029, 2.026, 8.872], [2.648, 5.596, 12.549], [9.2, 10.286, 6.12], [0.785, 9.478, 9.586], [1.498, 3.754, 9.408], [0.543, 9.726, 11.166], [9.614, 5.577, 7.782], [10.104, 0.563, 11.461], [4.505, 1.749, 11.44], [9.726, 2.422, 9.662], [6.267, 6.156, 8.311], [2.998, 9.708, 14.407], [4.55, 5.86, 6.401], [1.927, 9.707, 11.959], [10.116, 6.56, 5.414], [7.469, 5.895, 6.095], [5.995, 3.833, 6.872], [8.076, 2.392, 7.329], [6.318, 0.58, 9.525], [4.547, 8.934, 12.315], [9.087, 5.544, 6.206], [8.967, 1.499, 10.732], [3.85, 4.76, 8.572], [9.235, 6.267, 12.628], [10.135, 8.461, 11.652], [3.941, 6.538, 12.942], [10.377, 6.845, 11.585], [6.465, 2.39, 7.354], [8.195, 2.564, 11.685], [0.242, 6.506, 9.988], [7.763, 6.078, 13.369], [4.649, 4.273, 19.184], [8.961, 5.602, 16.746], [4.61, 0.505, 22.646], [8.102, 1.767, 24.225], [1.047, 7.235, 18.619], [1.247, 6.266, 20.512], [2.712, 3.364, 19.304], [6.348, 2.918, 24.654], [6.282, 6.928, 20.106], [8.001, 6.03, 20.571], [9.849, 4.353, 23.122], [8.045, 5.985, 14.975], [4.61, 5.755, 22.64], [9.856, 0.476, 24.599], [1.099, 0.51, 22.641], [4.604, 7.014, 24.222], [4.662, 9.808, 18.561], [1.102, 4.814, 19.133], [9.858, 8.168, 24.652], [8.106, 8.483, 22.839], [4.607, 8.482, 22.833], [9.74, 7.231, 20.532], [6.558, 2.834, 17.323], [4.603, 1.767, 24.225], [6.063, 1.546, 20.06], [4.673, 5.826, 20.555], [0.771, 9.997, 18.775], [6.505, 3.281, 19.18], [6.381, 9.706, 21.048], [1.1, 1.768, 24.224], [2.562, 3.818, 17.363], [1.099, 3.234, 22.832], [1.102, 7.018, 24.219], [2.81, 9.774, 21.028], [9.718, 4.632, 20.984], [7.9, 0.38, 20.437], [6.359, 0.477, 24.596], [4.602, 3.229, 22.83], [2.852, 5.725, 24.584], [9.855, 9.605, 23.125], [8.098, 5.76, 22.641], [2.851, 4.348, 23.12], [8.1, 3.234, 22.834], [1.094, 5.758, 22.639], [3.082, 6.98, 20.362], [2.792, 4.525, 21.017], [8.063, 4.921, 18.847], [9.868, 8.581, 19.012], [8.965, 7.343, 17.649], [2.853, 8.165, 24.65], [0.817, 2.318, 19.768], [4.615, 0.055, 20.279], [8.425, 2.216, 19.597], [6.353, 5.725, 24.598], [8.256, 9.81, 18.826], [6.353, 8.167, 24.655], [1.759, 5.724, 17.284], [6.358, 9.6, 23.128], [8.11, 0.51, 22.643], [1.271, 0.439, 20.421], [9.842, 3.575, 19.256], [6.351, 4.352, 23.124], [3.171, 1.492, 19.769], [9.85, 2.919, 24.652], [2.853, 0.476, 24.592], [8.104, 7.015, 24.226], [2.852, 2.917, 24.65], [3.288, 6.624, 16.607], [9.674, 3.742, 17.241], [1.105, 8.485, 22.828], [9.849, 5.726, 24.594], [2.856, 9.601, 23.125], [8.352, 8.366, 8.928], [4.493, 5.044, 15.239], [6.495, 4.528, 21.029], [2.73, 9.096, 17.335], [0.036, 3.354, 14.064], [0.324, 8.594, 14.764], [8.302, 1.477, 16.748], [4.235, 1.515, 15.852], [6.551, 7.164, 13.08], [6.134, 7.975, 17.174], [2.533, 4.492, 13.668], [9.852, 10.043, 20.944]]}, "structure_after_r2SCAN": {"cell_angstrom": [10.5, 10.5, 30.0], "elements": "O O Si O O O O Si Si O O Si O O O Si O O Si Si Si O O Si O O O Si O O Si Si O O O O O Si Si O O O Si Si O O Si O O Si O O O O O O O O O Si O Si Si O O O O Si Si O O Si O Hf O Hf O Hf Hf O O Hf Hf O O O O Hf O O O O O O O Hf O Hf O Hf O Hf O O Hf O O Hf O O O Hf O Hf O O O O O Hf O O O Hf O O O O Hf Hf O Hf Hf Hf O O O Hf O O O O O Hf Tl Tl O Tl Cs Cs Tl Cs O Cs O O", "tags": "011101000101001110010010000011001100010010101110111010100001101011110111112211121121222211222112111112122111222222221111121112121221121222211222111111111111", "positions_angstrom": [[2.293, 9.936, 7.32], [7.834, 0.511, 10.084], [5.084, 7.448, 12.172], [2.968, 5.128, 11.017], [10.026, 10.475, 7.526], [1.285, 6.518, 12.369], [7.614, 9.796, 6.217], [3.198, 8.731, 6.726], [0.568, 2.601, 8.794], [3.644, 1.004, 12.568], [9.346, 1.275, 5.429], [3.268, 9.906, 12.865], [1.461, 1.271, 8.801], [9.196, 4.045, 5.56], [5.619, 2.676, 12.152], [6.508, 6.009, 9.943], [5.302, 6.884, 10.651], [6.15, 9.936, 8.372], [1.002, 10.329, 8.22], [6.865, 3.613, 11.718], [3.392, 6.002, 7.602], [3.493, 7.612, 7.879], [7.187, 4.665, 12.88], [0.441, 7.893, 5.926], [5.853, 1.203, 6.411], [0.282, 7.858, 7.567], [1.754, 5.787, 7.669], [6.083, 5.442, 6.868], [7.907, 6.588, 10.361], [5.213, 0.505, 10.667], [0.398, 6.431, 8.378], [9.341, 2.633, 6.349], [6.452, 4.409, 10.364], [3.672, 2.667, 10.373], [2.081, 8.043, 5.654], [0.166, 2.857, 7.252], [4.703, 9.292, 6.244], [3.038, 4.061, 9.847], [6.062, 10.117, 6.756], [10.09, 9.16, 5.345], [0.084, 6.089, 15.833], [6.029, 2.026, 8.872], [2.666, 5.606, 12.552], [9.2, 10.286, 6.12], [0.778, 9.473, 9.571], [1.494, 3.756, 9.401], [0.524, 9.744, 11.147], [9.614, 5.577, 7.782], [10.075, 0.569, 11.441], [4.49, 1.757, 11.439], [9.716, 2.424, 9.645], [6.267, 6.156, 8.311], [2.942, 9.708, 14.373], [4.55, 5.86, 6.401], [1.908, 9.753, 11.917], [10.116, 6.56, 5.414], [7.469, 5.895, 6.095], [5.995, 3.833, 6.872], [8.076, 2.392, 7.329], [6.307, 0.584, 9.527], [4.494, 8.96, 12.25], [9.087, 5.544, 6.206], [8.948, 1.521, 10.726], [3.85, 4.76, 8.572], [9.228, 6.287, 12.578], [10.132, 8.472, 11.627], [3.954, 6.556, 12.913], [10.406, 6.856, 11.593], [6.465, 2.39, 7.354], [8.166, 2.594, 11.653], [0.227, 6.512, 9.98], [7.721, 6.156, 13.258], [4.434, 4.445, 18.946], [8.788, 5.796, 16.608], [4.385, 0.685, 22.4], [7.877, 1.947, 23.978], [0.821, 7.444, 18.416], [0.998, 6.436, 20.297], [2.495, 3.549, 19.068], [6.123, 3.098, 24.407], [6.058, 7.102, 19.862], [7.782, 6.224, 20.338], [9.623, 4.532, 22.876], [7.889, 6.157, 14.86], [4.384, 5.934, 22.394], [9.63, 0.656, 24.353], [0.873, 0.69, 22.395], [4.379, 7.194, 23.976], [4.483, 10.085, 18.299], [0.885, 5.002, 18.893], [9.632, 8.347, 24.405], [7.88, 8.663, 22.592], [4.381, 8.661, 22.587], [9.505, 7.421, 20.315], [6.313, 2.959, 17.123], [4.377, 1.947, 23.978], [5.851, 1.753, 19.873], [4.447, 6.007, 20.308], [0.55, 10.221, 18.531], [6.296, 3.468, 18.974], [6.157, 9.89, 20.795], [0.874, 1.947, 23.977], [2.355, 4.02, 17.112], [0.874, 3.414, 22.586], [0.876, 7.198, 23.972], [2.595, 9.96, 20.771], [9.507, 4.824, 20.738], [7.67, 0.575, 20.21], [6.133, 0.656, 24.35], [4.376, 3.408, 22.584], [2.626, 5.905, 24.338], [9.629, 9.784, 22.879], [7.872, 5.94, 22.395], [2.625, 4.528, 22.873], [7.874, 3.413, 22.588], [0.868, 5.938, 22.392], [2.843, 7.136, 20.126], [2.574, 4.688, 20.775], [7.864, 5.106, 18.601], [9.658, 8.809, 18.823], [8.761, 7.563, 17.454], [2.627, 8.345, 24.404], [0.612, 2.514, 19.552], [4.399, 0.266, 20.049], [8.209, 2.4, 19.364], [6.127, 5.905, 24.352], [8.049, 10.043, 18.575], [6.127, 8.346, 24.409], [1.58, 5.949, 17.108], [6.132, 9.78, 22.881], [7.885, 0.689, 22.397], [1.061, 0.637, 20.186], [9.635, 3.739, 19.036], [6.125, 4.532, 22.878], [2.95, 1.684, 19.526], [9.624, 3.098, 24.405], [2.627, 0.655, 24.346], [7.878, 7.194, 23.98], [2.626, 3.096, 24.404], [3.163, 6.796, 16.503], [9.488, 3.906, 17.024], [0.879, 8.664, 22.582], [9.623, 5.906, 24.348], [2.63, 9.78, 22.879], [8.363, 8.362, 9.003], [4.472, 5.129, 15.406], [6.279, 4.714, 20.782], [2.566, 9.25, 17.159], [0.185, 3.316, 14.31], [0.095, 8.801, 14.719], [8.085, 1.634, 16.567], [4.044, 1.648, 15.777], [6.555, 7.27, 12.913], [5.989, 8.322, 16.871], [2.553, 4.494, 13.648], [9.635, 10.205, 20.696]]}, "run_times": ["melt and quench of 2 cells with the learned potential PET-MAD, 64 runs (156 atoms): 1,880 to 4,487 s each on 4 vCPUs (AMD EPYC, Intel Xeon).", "r²SCAN relaxation, 124 runs (156 atoms): 123 to 1,184 s each on 16 vCPUs (AMD EPYC, Intel Xeon).", "HSE06 single point, 4 runs (156 atoms): 455 to 1,571 s each on 16 vCPUs (AMD EPYC, Intel Xeon)."]}